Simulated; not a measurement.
{"formula": "TiGa6", "space_group": "P6_3/mmc", "property": "orbital make-up of the electronic states", "method": {"name": "r²SCAN, with Löwdin's projections of the states", "program": "our DFT code", "known_error": "In our tests on 61 crystals, our DFT code and VASP agreed within 0.05 eV on a centre and 1 point on a share nine times in ten, but another choice of orbitals often changes a share by 10 to 60% of itself, and typically moves a centre by 0.1 eV, or by 0.3 for an early metal's d and 0.7 for a metal's p."}, "notes": ["Our DFT code projects the states on free atoms' orbitals, made orthogonal by Löwdin's method, and our own script averages over energy, so counts and shares are approximate.", "A shell's centre is the mean energy of the middle 80% of its filled states, over all its element's atoms, and its marks are the means around their 10% and 90% points. Its count includes its share of the bonds, so a formally empty shell has one too.", "Energies are from the Fermi level, and states are counted down to −17 eV. A shell may have gaps between its marks, so its centre is a mean and needn't be a level. Weight in a distant band can pull a mark far out, and the centre too.", "Densities of states are of both spins, and are converged to about 5%, except beside narrow peaks and in dips. Those at the Fermi level are averaged over about 0.1 eV, so beside a steep edge they take in its tail.", "The rest of the states lies in shells that aren't named, such as most elements' outer s, or in no orbital, as between the atoms. Most metals' empty p shells aren't projected on, so their neighbours' counts and shares take in part of that weight."], "values": {"filled_shells": {"Ti 3d": {"electrons_per_atom": 3.1, "centre_eV": -2.27, "lower_mark_eV": -5.6, "upper_mark_eV": -0.5}, "Ga 4s": {"electrons_per_atom": 1.0, "centre_eV": -6.63, "lower_mark_eV": -10.7, "upper_mark_eV": -2.2}, "Ga 4p": {"electrons_per_atom": 2.0, "centre_eV": -4.28, "lower_mark_eV": -9.4, "upper_mark_eV": -1.0}}, "states_at_the_fermi_level_per_eV_per_atom": 0.38, "mean_states_per_eV_per_atom_in_ranges_from_the_fermi_level": {"−1.5 to 0 eV": 0.3, "−0.3 to 0 eV": 0.31, "0 to 0.3 eV": 0.39, "0 to 1.5 eV": 0.53}, "shares_at_the_fermi_level_percent": {"Ga 4p": 50, "Ti 3d": 31, "Ga 4s": 16, "the rest": 3}, "states_at_the_fermi_level_per_eV_per_atom_of_its_element": {"Ti 3d": 0.83, "Ga 4s": 0.072, "Ga 4p": 0.22}}, "structure": {"cell": {"a": 5.547, "c": 8.906}, "sites": [["Ti", "2c", "1/3", "2/3", 0.25], ["Ga", "6g", 0.5, 0, 0], ["Ga", "6h", 0.8427, 0.6854, 0.25]], "relaxed_in": "r²SCAN", "starting_structure": "a calculated one, made by putting other elements into a structure from the Materials Project or the Crystallography Open Database and relaxing it with the learned potential PET-OMat"}, "ground_state": {"method": "r²SCAN", "program": "our DFT code", "energy_above_hull_meV_per_atom": 0, "magnetic_order": "none"}, "notes_on_the_results": {"notes": ["Within 1.5 eV of the Fermi level the density of states, per eV and atom and averaged over about 0.1 eV, is highest (0.79) at +1.45 eV. Within 1.5 eV of the Fermi level it is lowest (0.23) at −1.30 eV."]}, "run_times": {"this_property": ["Our DFT code, r²SCAN single point with density of states (14 atoms, 256 k-points, 1,568-point k-mesh for the density of states): 23 s on 16 vCPUs (AMD EPYC)."]}}